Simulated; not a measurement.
{"formula": "Y8Sn3SbTe4", "space_group": "R-3m", "property": "optical response and colour of a metal", "method": {"name": "r²SCAN+rVV10", "program": "dft", "known_error": "In our tests on 21 metals, its reflectance near 633 nm missed the measured one by 4 percentage points in the median, but by 19 to 28 in copper, TiN and AuAl₂, and in an earlier test by 38 in VN."}, "notes": ["The spectrum is that of independent particles, without local fields or spin–orbit coupling. The free electrons' damping isn't calculated, but taken as 0.1 eV. The transitions between bands are smeared by 0.1 eV, and their lifetimes, which would smooth peaks and dips, are left out.", "A reflectance is a flat surface's at normal incidence, and the colour is that of its mirror reflection in daylight. They and ε are means over polarisations. The film is free-standing and has that mean ε, and the sunlight is AM1.5G. The sphere is far smaller than the wavelength, and a value for a range is a mean over photon energy.", "The lowest plasmon is taken as the first energy at which ε₁ rises through zero with an ε₂ under 2, or under 5 if that zero is sharp. The strongest peak of energy loss can lie far higher. Over 8 eV ε₁ often grazes zero, so the plasmon can be many eV wide, and another zero could have counted. Its energy hasn't been tested against measurement."], "structure": {"cell": {"a": 8.756, "c": 21.499}, "sites": [["Y", "6c", 0, 0, 0.2452], ["Y", "18h", 0.1651, 0.8349, 0.0883], ["Sn", "9d", 0.5, 0, 0.5], ["Sb", "3b", 0, 0, 0.5], ["Te", "3a", 0, 0, 0], ["Te", "9e", 0.5, 0, 0]], "relaxed_in": "r²SCAN+rVV10", "starting_structure": "a calculated one from the Alexandria database"}, "values": {"unscreened_plasma_energy_of_free_electrons_eV": 2.72, "least_unscreened_plasma_energy_over_polarisations_eV": 2.67, "polarisation_of_plasmon_and_onset": "none, as they are those of the mean ε", "lowest_plasmon_eV": 14.97, "interband_onset_eV": null, "reflectance_percent": {"450 nm": 35, "550 nm": 37, "633 nm": 39, "650 nm": 39}, "permittivity_at_633_nm": {"ε1": 6.2, "ε2": 12}, "interband_ε2": {"0.5 eV": 1.7, "0.75 eV": 4.7, "1 eV": 8.3, "1.25 eV": 12, "1.5 eV": 13, "2 eV": 11, "3 eV": 9.0, "5 eV": 8.6}, "colour_CIELAB": {"L*": 68, "a*": 0, "b*": 3, "C*": 3}, "sunlight_absorbed_by_an_opaque_piece_percent": 61, "daylight_through_a_10_nm_film_percent": 38, "width_of_hyperbolic_range_eV": 0.0, "absorption_of_a_small_sphere_in_water_um2_per_um3": {"400 to 700 nm": 15, "700 to 1350 nm": 5.4}, "mean_interband_ε2_from_800_to_2500_nm": 8.5}, "ground_state": {"method": "r²SCAN+rVV10", "program": "dft", "energy_above_hull_meV_per_atom": 0, "magnetic_order": "none"}, "notes_on_the_results": {"notes": ["The mean ε₁ first rises through zero at 0.63 eV, but with an ε₂ of 5.8 that is too damped to count as a plasmon. The lowest zero that is sharp, or has little loss, is the plasmon at 14.97 eV. By axis, the lowest plasmons are: none under 8 eV (a zero at 0.62 eV is too damped) across c and 0.66 eV along c.", "Up to 8 eV, the mean ε₂ of the transitions between bands has a local peak of 13 at 1.5 eV. It is already over 1 at 0.3 eV, the lowest energy that is looked at, so no onset is given. A clear window, in which it stays under 1 just above the plasmon, is looked for only where the plasmon lies under 5 eV.", "Between 0.5 and 5 eV, a small sphere of it in water absorbs with its most prominent peak at 0.60 eV, where its cross-section for each volume is 11 μm² per μm³ and ε is −3.8 + 4.1i for the polarisation that absorbs most. By 5 eV that cross-section has risen further, to 51. The sphere's plasmon needs ε₁ near −3.5 and a small ε₂.", "From 5.50 eV to 6.37 eV, ε₁ is negative for one polarisation and positive for another, and that is the widest of several such stretches. But to count as hyperbolic it has to be larger in size than ε₂ in both, and no such range is 0.05 eV wide. Within that stretch it comes nearest at 6.24 eV, where ε is −1.1 + 6.5i across c and 0.59 + 6.9i along c."]}, "run_times": {"this_property": ["r²SCAN+rVV10 single point with independent-particle optics (16 atoms, 5×5×5 k-mesh, 275 bands, k·p interpolation between the k-points): 60 s on 16 vCPUs (AMD EPYC)."]}}